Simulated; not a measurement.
{"formula": "BaCuFeCmO5", "space_group": "P4mm", "property": "effective masses", "method": {"name": "r²SCAN+U without spin–orbit coupling or phonons, as the bare bands' conductivity masses, averaged over each edge's carriers at 300 K", "program": "The DFT code and BoltzTraP2 26.3.1", "known_error": "We have no test on magnets or on f bands, whose masses depend strongly on the functional and the U."}, "notes": ["A carrier's mass is the harmonic mean over directions.", "The distance to the next band is the least at one k-point, among the states within 0.1 eV of the edge.", "The masses are averaged over magnetic domains.", "The moments are held in their order, which a real crystal may have lost at 300 K. Another order, even of nearly the same energy, can halve or double a heavy mass.", "Values are capped at 50 mₑ. A heavier mass is only rough, and the interpolation's noise can make it far too light.", "These masses can depend strongly on the U, and with the same U two codes differed by a quarter in one of our tests. Real carriers in such a crystal may hop as small polarons, which are left out.", "In reality an actinide's 5f bands are much changed by spin–orbit coupling and by correlation, which are left out, so the figures for any edge that is made of them are only a rough guide.", "The remaining notes are on the crystal's structure and ground state.", "Nearly all the compounds of Cm from which the hull is built are copies of like elements' compounds, so a missing competing phase is likelier than usual.", "The ground state's two gaps alone don't show whether spin–orbit coupling has inverted the bands.", "With spin–orbit coupling a gap in r²SCAN+U is usually too narrow, unless the bands are inverted, so it needn't be nearer the real one than the gap without.", "r²SCAN+U can choose the wrong magnetic order, or give one to a crystal that really has none."], "caution": "Some of these results are doubtful; see the notes after them.", "values": {"electron_mass_mₑ": 1.1, "electron_masses_by_direction_mₑ": {"in the ab plane": 0.72, "along c": "over 50"}, "electron_density_of_states_mass_mₑ": 2.4, "effective_density_of_conduction_states_at_300_K_per_cm3": 9.6e+19, "distance_to_the_next_conduction_band_of_its_spin_eV": 1.78, "hole_mass_mₑ": 2.5, "hole_masses_by_direction_mₑ": {"in the ab plane": 1.7, "along c": 24}, "hole_density_of_states_mass_mₑ": 3.5, "effective_density_of_valence_states_at_300_K_per_cm3": 1.7e+20, "distance_to_the_next_valence_band_of_its_spin_eV": 0.46}, "structure": {"cell": {"a": 3.905, "c": 7.811}, "sites": [["Ba", "1a", 0, 0, 0], ["Cu", "1b", 0.5, 0.5, 0.2537], ["Fe", "1b", 0.5, 0.5, 0.7219], ["Cm", "1a", 0, 0, 0.4712], ["O", "1b", 0.5, 0.5, 0.9582], ["O", "2c", 0.5, 0, 0.2768], ["O", "2c", 0.5, 0, 0.6598]], "relaxed_in": "r²SCAN+U (U = 2.5 eV on Fe)", "starting_structure": "a guess, made by putting other elements into another crystal's structure, with its cell estimated from like compounds, by learned potentials and a fit to DFT's volumes"}, "ground_state": {"method": "r²SCAN+U", "program": "dft", "energy_above_hull_meV_per_atom": 0, "magnetic_order": "antiferromagnetic"}, "notes_on_the_results": {"notes": ["Spin–orbit coupling, which is left out, takes much of r²SCAN+U's gap, so the real masses may be far from these, and even several times lighter.", "Electrons: 0.72 mₑ in the ab plane and 980 along c, with a harmonic mean of 1.08. Their density-of-states mass, with all bands and valleys, is 2.44 mₑ. At the edge's own wavevector, the next band of its spin lies 1.91 eV higher. Among the states within 0.1 eV of the edge, that vertical distance falls to about 1.78 eV.", "The gap of these bands, 0.28 eV, is well under HSE06's, 2.40, so their edges may be other states than the real ones, or have other shapes.", "The real crystal may be a metal, without these band edges.", "The magnetic cell is twice as large as the crystal's primitive cell. That folds the bands, so the next band can be the same one, brought from another wavevector.", "The remaining notes are on the crystal's structure and ground state.", "The crystal has moments on Cu, which has no U, and in our tests on such compounds so narrow a gap in r²SCAN+U was typically a seventh of HSE06's."]}, "run_times": {"this_property": ["r²SCAN+U single point with band energies, 5 runs (18 atoms, 147 k-points, spin-polarised): from 36 s (bands at 48 k-points) to 6.7 min (bands at 320 k-points) on 16 vCPUs, summing to 12 min.", "BoltzTraP2, band interpolation and Boltzmann transport (18 atoms, 6 bands, 527 irreducible k-points): 5 s on 4 vCPUs (AMD EPYC).", "Together these used 3.1 vCPU-hours."]}}